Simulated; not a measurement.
{"title": "HCl breaking the Si–Si back bond of (*Si)₂SiF₂, on Si(111), with one H on each top Si atom (after 1 HF)", "sort": "cleavage of a back bond", "process": "chemical etching, by neutral molecules or atoms in a vacuum, with no ions, light or solvent", "equation": "(*Si)₂SiF₂ + HCl(g) → (*Si)SiClF₂ + *SiH", "notation": "A star marks an atom that is bound to the rest of the solid, a dot a dangling bond, and (g) one molecule or atom in the gas.", "surface": "Si(111), with one H on each top Si atom. On the reacting Si atom, F took the place of H. The surface had already been through (*Si)₃SiF + HF(g) → (*Si)₂SiF₂ + *SiH. Each earlier step gave the lowest such product that a search found, whatever its barrier.", "molecules": ["HCl, hydrogen chloride"], "series": [{"series": "A molecule breaks one of a surface atom's bonds (the proton's relay: none; the surface: Si(111), with one H on each top Si atom; the site: 1; the bond: to *Si (a back bond); the atom's end groups: F₂; the atom's bonds to the solid: 2; the earlier steps: 1 × HF)", "what_changes": "the etchant", "here": "HCl"}, {"series": "A molecule breaks one of a surface atom's bonds (the etchant: HCl; the proton's relay: none; the atom's end groups: F₂; the atom's bonds to the solid: 2; the earlier steps: 1 × HF; the kind of bond: one to the solid)", "what_changes": "the surface and its site, and where an atom has unlike bonds the one that breaks", "here": "Si(111), with one H on each top Si atom; site 1; (*Si)₂SiF₂; bond to *Si (a back bond)"}, {"series": "A molecule breaks one of a surface atom's bonds (the etchant: HCl; the proton's relay: none; the surface: Si(111), with one H on each top Si atom; the site: 1; the atom's end groups at first: F; the kind of bond: one to the solid; the earlier steps' gas: HF)", "what_changes": "the number of earlier steps on that atom", "here": "1, (*Si)₂SiF₂, bond to *Si (a back bond)"}], "method": {"slab": "The slab was cut from the bulk crystal, with 3 bilayers and an H-capped back. The lowest bilayer and its H are held. For this record DFT relaxed all but the 27 held atoms of the slab's 74 (Si₅₄H₁₈F₂), in a periodic cell of 11.53 by 11.53 Å at 120° (1.15 nm²) that is 25 Å high.", "dft": "Plane-wave PAW DFT, with a cutoff of 570 eV (around which the plane waves fade out), a 2×2 mesh of k-points shifted from Γ by 0.5 and 0.5 of a step, Gaussian smearing of 0.01 eV and a dipole correction. Each gas is one molecule in a box, at the same cutoff. Structures were converged on r²SCAN+rVV10's own forces, to 0.03 eV/Å unless a doubt says otherwise, by our optimiser, in which a learned potential only chooses the next point. Each energy is then a single point with a search for lower electronic states, magnetic ones included. The values in HSE06-D3(BJ), rev-vdW-DF2, RPBE and ωB97M-V are such single points on r²SCAN+rVV10's structures, and not those methods' own minima or saddles. RPBE has no dispersion term, so can put a state that dispersion binds, as it does a large adsorbed molecule, far too high.", "search": "Paths were searched with the potential PET-MAD (PET-MAD-S 1.6, learned from r²SCAN without spin), with D3(BJ) added. From 2 choices of reacting atoms it relaxed 96 poses with the bonds half made, tried to climb from 2 of them to saddles, and drove the bonds from 10 other starts, and found 9 paths, repeats included. 5 of the lowest paths were then tried in DFT. The record gives one that runs downhill from the gas if there is one, and otherwise the lowest, preferring those without side reactions. Each saddle has a negative curvature in DFT, and was followed down on both sides. A lower path, or another reaction altogether, may exist. Any barrier between the gas and the path's start wasn't searched for in DFT. Beside those counts, a second search from 22 new starts, with another learned potential, offered DFT two further paths. The lowest product was also sought by a second search, from new starts.", "clusters": "A value “on a cluster” is the slab's in ωB97M-V, plus the named method's less ωB97M-V's on H17ClF2Si7, which is cut from each structure around the reacting atoms, with H on its 13 cut bonds. A gas is its own cluster. Those runs are the DFT code's, all-electron and scalar-relativistic, with the functionals in x2c-TZVPPall with added diffuse functions, and with no counterpoise correction. CCSD(T) is on restricted Hartree–Fock orbitals, with a frozen core and frozen natural orbitals, in x2c-TZVPPall, and MP2 adds the step to x2c-QZVPPall with diffuse functions, without extrapolating. Whatever the cluster leaves out, such as most of a molecule's binding by dispersion, stays the hybrid's. As a test of the cut, the change from r²SCAN+rVV10 to ωB97M-V in the barrier differs by 0.00 eV between cluster and slab, or 0% of that value.", "zero_point_terms": "They are harmonic, from the vibrations of 12 atoms at and around the reacting bonds, with all the others held.", "warnings": "The optimiser's points go through the program's interface for dynamics, which can warn of a trajectory's energy whenever the search jumps to an unrelated structure. A real change of electronic state at a given structure shows against its single point, and is then listed as a doubt."}, "known_errors": ["Where 17 saddles from the same search were set against experiments, mostly for small molecules on silicon and metals, r²SCAN+rVV10's energy from the gas was off by 0.38 eV on average (70% of their mean size), and too low in 16. Against seven measured activation energies of eliminations from silanes, halodisilanes and germanes in the gas, r²SCAN+rVV10 with zero-point terms was off by 0.18 eV on average (8%), and missed our mark on the changes between like reactions (0.28 eV off, or about 100% of their mean size). On those molecules ωB97M-V (7%) and CCSD(T) (5%) met our marks. The highest step of one atom's removal didn't predict the measured activation energies of eight whole etches of Si and SiO₂, and missed our mark. Three of those, all by halogens or their atoms, had a stage for which no path to a stable product was found, and the other five were off by 0.8 eV on average (about 80%).", "In a random 44 steps with a whole barrier, a harder search from another seed moved that by a mean 0.04 eV (3%), and lowered no highest saddle by over 0.05 eV, but in two it found only a barrier 0.3 or 0.5 eV (5 or 48%) higher. Of eight with a partial or stray path, it lowered one by 1.05 eV (75% of those barriers' mean). Of 11 with no barrier, it gave a saddle in one. ", "Energies are electronic ones, extrapolated to no smearing, with no zero-point, thermal or entropy terms and no spin–orbit coupling. They hold for this slab and coverage, and the slab's size wasn't varied for this case.", "A surface that earlier steps prepared may not be in its lowest form. "], "reacting_bonds": {"mechanism_searched": "The reacting Si atom gains Cl, and the Si atom from which it parts gains H.", "site_and_mechanism": "directly", "bonds_to_form": ["Si46–Cl75", "Si45–H76"], "bonds_to_break": ["Cl75–H76", "Si46–Si45"]}, "outcome": "One saddle was found on the path.", "values": [{"quantity": "barrier", "definition": "The energy of the saddle less that of the path's start.", "eV": {"r²SCAN+rVV10": 1.39, "CCSD(T) on a cluster": 1.8, "HSE06-D3(BJ)": 1.56, "rev-vdW-DF2": 1.37, "RPBE": 1.73, "ωB97M-V": 1.74}, "agreement": "The slab's 4 methods with dispersion span 0.37 eV, or 27% of r²SCAN+rVV10's value.", "zero_point_term_to_add_eV": {"r²SCAN+rVV10": -0.07}}, {"quantity": "saddle's energy from the gas", "definition": "The energy of the saddle less that of the reactants apart. It's negative where the saddle lies below the gas's level.", "eV": {"r²SCAN+rVV10": 1.18, "CCSD(T) on a cluster": 1.61, "HSE06-D3(BJ)": 1.33, "rev-vdW-DF2": 1.18, "RPBE": 1.73, "ωB97M-V": 1.54}, "agreement": "The slab's 4 methods with dispersion agree on the sign, and span 0.36 eV, or 31% of r²SCAN+rVV10's value. RPBE, without dispersion, has the same sign as r²SCAN+rVV10.", "zero_point_term_to_add_eV": {"r²SCAN+rVV10": -0.03}}, {"quantity": "reverse barrier", "definition": "The energy of the saddle less that of the path's end.", "eV": {"r²SCAN+rVV10": 1.86, "CCSD(T) on a cluster": 2.33, "HSE06-D3(BJ)": 1.95, "rev-vdW-DF2": 1.76, "RPBE": 1.85, "ωB97M-V": 2.34}, "agreement": "The slab's 4 methods with dispersion span 0.58 eV, or 31% of r²SCAN+rVV10's value.", "zero_point_term_to_add_eV": {"r²SCAN+rVV10": -0.1}}, {"quantity": "adsorption energy", "definition": "The energy of the path's start less that of the reactants apart. It's negative where the gas binds, before it reacts. Only places near the reacting sites were searched.", "eV": {"r²SCAN+rVV10": -0.21, "CCSD(T) on a cluster": -0.19, "HSE06-D3(BJ)": -0.23, "rev-vdW-DF2": -0.2, "RPBE": 0.0, "ωB97M-V": -0.2}, "agreement": "The slab's 4 methods with dispersion agree on the sign, and span 0.03 eV, or 14% of r²SCAN+rVV10's value.", "zero_point_term_to_add_eV": {"r²SCAN+rVV10": 0.04}}, {"quantity": "reaction energy", "definition": "The energy of the path's end less that of the reactants apart. It's negative where the step releases energy. The product is the minimum in which this path ends, and may not be the lowest.", "eV": {"r²SCAN+rVV10": -0.68, "CCSD(T) on a cluster": -0.72, "HSE06-D3(BJ)": -0.61, "rev-vdW-DF2": -0.58, "RPBE": -0.13, "ωB97M-V": -0.8}, "agreement": "The slab's 4 methods with dispersion agree on the sign, and span 0.22 eV, or 32% of r²SCAN+rVV10's value. RPBE, without dispersion, has the same sign as r²SCAN+rVV10.", "zero_point_term_to_add_eV": {"r²SCAN+rVV10": 0.07}}], "rate_constants": {"about": "log₁₀ of rates in s⁻¹ over one saddle at one site, by harmonic transition-state theory. Each takes its method's energies, and r²SCAN+rVV10's quantum vibrations of the atoms that the zero-point terms cover, with those under 50 cm⁻¹ raised to that. The spread is that of the methods with dispersion. It isn't the whole error, since tunnelling, other paths, anharmonic motion and the other atoms' entropy are left out. None is given where a barrier is too low for the theory, or from a molecule that the method binds by under 3kT. They haven't been checked against measurements, and aren't rates of growth or etching.", "tables": [{"of": "From the gas over the saddle. It's for a free site and an ideal gas at 1 Torr, and holds while adsorbed molecules mostly desorb again. None is given where they would mostly fill the site.", "rates": [{"celsius": 25, "log10_per_second": {"r²SCAN+rVV10": -16.9, "CCSD(T) on a cluster": -24.1, "HSE06-D3(BJ)": -19.4, "rev-vdW-DF2": -16.7, "RPBE": -26.1, "ωB97M-V": -23.0}, "spread_in_decades": 7.4}, {"celsius": 250, "log10_per_second": {"r²SCAN+rVV10": -8.5, "CCSD(T) on a cluster": -12.6, "HSE06-D3(BJ)": -9.9, "rev-vdW-DF2": -8.4, "RPBE": -13.7, "ωB97M-V": -12.0}, "spread_in_decades": 4.2}, {"celsius": 600, "log10_per_second": {"r²SCAN+rVV10": -3.9, "CCSD(T) on a cluster": -6.4, "HSE06-D3(BJ)": -4.8, "rev-vdW-DF2": -3.9, "RPBE": -7.1, "ωB97M-V": -6.0}, "spread_in_decades": 2.5}]}, {"of": "From the path's start over the saddle. The molecule can desorb instead, so this doesn't rank gases by how readily they react.", "rates": [{"celsius": 25, "log10_per_second": {"r²SCAN+rVV10": -10.6, "CCSD(T) on a cluster": -17.6, "HSE06-D3(BJ)": -13.5, "rev-vdW-DF2": -10.4, "RPBE": null, "ωB97M-V": -16.5}, "spread_in_decades": 7.2}, {"celsius": 250, "log10_per_second": {"r²SCAN+rVV10": -1.1, "CCSD(T) on a cluster": -5.1, "HSE06-D3(BJ)": -2.8, "rev-vdW-DF2": -1.0, "RPBE": null, "ωB97M-V": -4.5}, "spread_in_decades": 4.1}]}, {"of": "Backwards from the path's end over the saddle.", "rates": [{"celsius": 25, "log10_per_second": {"r²SCAN+rVV10": -17.4, "CCSD(T) on a cluster": -25.3, "HSE06-D3(BJ)": -18.8, "rev-vdW-DF2": -15.6, "RPBE": -17.2, "ωB97M-V": -25.5}, "spread_in_decades": 9.9}, {"celsius": 250, "log10_per_second": {"r²SCAN+rVV10": -4.4, "CCSD(T) on a cluster": -8.9, "HSE06-D3(BJ)": -5.2, "rev-vdW-DF2": -3.4, "RPBE": -4.3, "ωB97M-V": -9.0}, "spread_in_decades": 5.6}, {"celsius": 600, "log10_per_second": {"r²SCAN+rVV10": 2.6, "CCSD(T) on a cluster": -0.1, "HSE06-D3(BJ)": 2.1, "rev-vdW-DF2": 3.2, "RPBE": 2.6, "ωB97M-V": -0.2}, "spread_in_decades": 3.4}]}]}, "notes": ["A separate search over sites and conformers found no product of this equation alone that lies more than 0.05 eV below this path's."], "states": {"about": "All of these are r²SCAN+rVV10's, unless a key names another method. An atom's number is its place in the cell, and a bonded neighbour is any atom within about 1.3 times the sum of the covalent radii, which at a saddle can be a mere contact. Energies count from the surface before the step, with any arriving gas far away. An imaginary wavenumber is from DFT's curvature along a direction that the optimiser's model gave, so its size is a lower limit. Stiff vibrations are the harmonic ones above 1300 cm⁻¹, of the atoms around the reacting bonds alone. Bader's charges are left out where their basins were doubtful, and on a slab with covalent bonds between like atoms, where their signs can mislead. Löwdin's are on another scale, and are too positive by the electrons that their orbitals miss, as their mean shows. A slab's gap and edges are those of the whole thin slab at its k-points, surface states and underside included, so they aren't the material's own. Those points omit Γ, so they can overstate even the slab's gap, and serve only to compare states. Where a molecule has no bound empty level, its LUMO is a state of its box. The dipole is the whole cell's, and is positive where its positive end is on top.", "in_order": [{"state": "the surface before the step", "is": "a minimum", "lengths_Å": {"Si46–Si45": 2.36}, "stiff_vibrations_per_cm": [2154, 2172], "bonded_neighbours_Å": {"Si45": "Si48 2.34, Si54 2.35, Si46 2.36, Si30 2.38", "Si46": "F73 1.61, F72 1.62, Si45 2.36, Si43 2.36"}, "loewdin_charges_e": {"Si45": -0.06, "Si46": 1.19, "mean of all atoms": 0.04}, "gap_eV": {"r²SCAN+rVV10": 1.48, "HSE06-D3(BJ)": 1.9}, "band_edges_from_the_vacuum_eV": {"r²SCAN+rVV10": {"highest_filled": -5.38, "lowest_empty": -3.9}, "HSE06-D3(BJ)": {"highest_filled": -5.63, "lowest_empty": -3.73}}, "dipole_e_Å": -0.2}, {"state": "the arriving gas", "is": "a molecule of HCl", "lengths_Å": {"Cl75–H76": 1.28}, "stiff_vibrations_per_cm": [2973], "bonded_neighbours_Å": {"Cl75": "H76 1.28", "H76": "Cl75 1.28"}, "loewdin_charges_e": {"Cl75": -0.19, "H76": 0.28, "mean of all atoms": 0.05}, "homo_lumo_gap_eV": {"r²SCAN+rVV10": 7.77, "HSE06-D3(BJ)": 8.29}}, {"state": "the path's start", "is": "a minimum", "energy_eV": -0.21, "lengths_Å": {"Si46–Cl75": 4.12, "Si45–H76": 3.92, "Cl75–H76": 1.29, "Si46–Si45": 2.36}, "stiff_vibrations_per_cm": [2171, 2173, 2860], "bonded_neighbours_Å": {"Si45": "Si48 2.34, Si54 2.35, Si46 2.36, Si30 2.39", "Si46": "F73 1.61, F72 1.64, Si43 2.36, Si45 2.36", "Cl75": "H76 1.29", "H76": "Cl75 1.29"}, "loewdin_charges_e": {"Si45": -0.05, "Si46": 1.16, "Cl75": -0.21, "H76": 0.27, "mean of all atoms": 0.04}, "gap_eV": {"r²SCAN+rVV10": 1.48, "HSE06-D3(BJ)": 1.9}, "dipole_e_Å": -0.39}, {"state": "the saddle", "is": "a saddle", "energy_eV": 1.18, "lengths_Å": {"Si46–Cl75": 2.65, "Si45–H76": 1.81, "Cl75–H76": 1.67, "Si46–Si45": 2.7}, "angles_deg": {"H76–Cl75–Si46": 41, "Si45–Si46–Cl75": 79, "Cl75–H76–Si45": 159, "Si46–Si45–H76": 41}, "imaginary_wavenumber_per_cm": 719, "stiff_vibrations_per_cm": [2181, 2204], "bonded_neighbours_Å": {"Si45": "H76 1.81, Si54 2.34, Si48 2.36, Si30 2.40, Si46 2.70", "Si46": "F72 1.60, F73 1.61, H76 1.79, H74 1.89, Si43 2.35, Si45 2.70, Cl75 2.65", "Cl75": "H76 1.67, Si46 2.65", "H76": "Cl75 1.67, Si46 1.79, Si45 1.81"}, "loewdin_charges_e": {"Si45": 0.05, "Si46": 1.28, "Cl75": -0.34, "H76": 0.09, "mean of all atoms": 0.04}, "gap_eV": {"r²SCAN+rVV10": 1.48, "HSE06-D3(BJ)": 1.9}, "dipole_e_Å": -0.45}, {"state": "the path's end", "is": "a minimum", "energy_eV": -0.68, "lengths_Å": {"Si46–Cl75": 2.05, "Si45–H76": 1.48, "Cl75–H76": 3.05, "Si46–Si45": 3.75}, "stiff_vibrations_per_cm": [2158, 2185, 2201], "bonded_neighbours_Å": {"Si45": "H76 1.48, Si48 2.33, Si54 2.33, Si30 2.35", "Si46": "F73 1.59, F72 1.59, Cl75 2.05, Si43 2.37", "Cl75": "Si46 2.05", "H76": "Si45 1.48"}, "loewdin_charges_e": {"Si45": 0.15, "Si46": 1.4, "Cl75": -0.22, "H76": -0.1, "mean of all atoms": 0.04}, "gap_eV": {"r²SCAN+rVV10": 1.49, "HSE06-D3(BJ)": 1.92}, "dipole_e_Å": -0.25}]}, "structures": {"about": "Positions in Å of the reacting groups and the atoms that hold them, with the vacuum along +z. The minima and saddles are r²SCAN+rVV10's. The slab is periodic in its plane, so two bonded atoms may be printed a cell apart.", "the path's start": "Si30 3.84 2.25 11.49; Si43 1.83 5.53 13.85; Si45 3.79 2.15 13.87; Si46 3.30 4.13 15.06; Si48 5.75 1.07 14.57; Si54 1.85 1.01 14.54; F72 2.32 3.58 16.24; F73 4.41 4.77 16.03; H74 4.54 4.84 13.71; Cl75 3.95 1.92 18.48; H76 3.15 2.57 17.71", "the saddle": "Si30 3.85 2.27 11.50; Si43 1.80 5.50 13.77; Si45 3.82 2.16 13.90; Si46 3.28 4.43 15.26; Si48 5.77 0.99 14.55; Si54 1.86 1.08 14.59; F72 2.31 3.69 16.30; F73 3.74 5.73 16.08; H74 4.61 4.89 14.01; Cl75 5.27 3.45 16.71; H76 4.49 3.13 15.27", "the path's end": "Si30 3.84 2.20 11.41; Si43 1.81 5.60 14.01; Si45 3.77 2.10 13.76; Si46 2.67 4.83 16.08; Si48 5.73 1.12 14.55; Si54 1.84 1.05 14.53; F72 2.23 3.35 16.43; F73 1.84 5.72 17.11; H74 4.47 5.03 13.94; Cl75 4.60 4.96 16.76; H76 3.69 3.49 14.25"}, "run_times": ["r²SCAN+rVV10 relaxation, with the learned potential PET-MAD choosing the steps, 10 runs (72 to 76 atoms): 26 to 119 s each on 16 vCPUs (AMD EPYC, Intel Xeon).", "r²SCAN+rVV10 single point, with a search for lower electronic states, 13 runs (72 to 76 atoms): 39 to 120 s each on 16 vCPUs (AMD EPYC, Intel Xeon).", "search for the lowest product with the learned potential PET-MAD and D3(BJ), 2 runs (74 to 76 atoms): 104 to 180 s each on 16 vCPUs (AMD EPYC, Intel Xeon).", "r²SCAN+rVV10 relaxation of a molecule in the DFT code, with the learned potential PET-MAD choosing the steps, 2 runs (2 atoms): 11 to 14 s each on 8 vCPUs (AMD EPYC).", "r²SCAN+rVV10 single point of a molecule in the DFT code, with a search for lower electronic states, 2 runs (2 atoms): 14 to 17 s each on 8 vCPUs (AMD EPYC).", "relaxations with the learned potential PET-MAD and D3(BJ) (74 atoms): 138 s on 8 vCPUs (AMD EPYC).", "search for the step's paths with the learned potential PET-MAD and D3(BJ) (76 atoms): 2,063 s on 16 vCPUs (AMD EPYC).", "starts for a second search with the learned potential PET-MAD and D3(BJ) (76 atoms): 129 s on 8 vCPUs (Intel Xeon).", "searches for saddles and their ends with a learned potential, and not DFT (76 atoms): 9 s on one shared H100.", "single points on a second search's paths with the learned potential PET-MAD and D3(BJ) (76 atoms): 64 s on 4 vCPUs (AMD EPYC).", "r²SCAN+rVV10 search for saddles and their ends in the DFT code, with the learned potential PET-MAD choosing the steps (76 atoms): 1,469 s on 16 vCPUs (Intel Xeon).", "first guesses at the step's saddles with the learned potential PET-MAD and D3(BJ) (76 atoms): 153 s on 16 vCPUs (Intel Xeon).", "relaxations with a learned potential, and not DFT (76 atoms): 31 s on one shared H100.", "checks of the proposed structures with the learned potential PET-MAD and D3(BJ) (76 atoms): 14 s on 8 vCPUs (AMD EPYC).", "rev-vdW-DF2 single point of a molecule in the DFT code, with a search for lower electronic states (2 atoms): 11 s on 8 vCPUs (AMD EPYC).", "RPBE single point of a molecule in the DFT code, with a search for lower electronic states (2 atoms): 6 s on 8 vCPUs (AMD EPYC).", "HSE06-D3(BJ) single point of a molecule in the DFT code, with a search for lower electronic states (2 atoms): 11 s on 8 vCPUs (AMD EPYC).", "ωB97M-V single point of a molecule in the DFT code, with a search for lower electronic states (2 atoms): 27 s on 8 vCPUs (AMD EPYC).", "rev-vdW-DF2 single point, with a search for lower electronic states (74 atoms): 35 s on 16 vCPUs (AMD EPYC).", "RPBE single point, with a search for lower electronic states (74 atoms): 24 s on 16 vCPUs (AMD EPYC).", "HSE06-D3(BJ) single point, with a search for lower electronic states (74 atoms): 16 s on one H200.", "ωB97M-V single point, with a search for lower electronic states (74 atoms): 45 s on one H200.", "rev-vdW-DF2 single points on 3 structures in the DFT code, with a search for lower electronic states (76 atoms): 123 s on 16 vCPUs (AMD EPYC).", "RPBE single points on 3 structures in the DFT code, with a search for lower electronic states (76 atoms): 165 s on 16 vCPUs (Intel Xeon).", "HSE06-D3(BJ) single points on 3 structures in the DFT code, with a search for lower electronic states (76 atoms): 59 s on one H200.", "ωB97M-V single points on 3 structures in the DFT code, with a search for lower electronic states (76 atoms): 141 s on one H200.", "r²SCAN+rVV10 force constants by finite differences in the DFT code, 4 runs (74 to 76 atoms): 345 to 569 s each on 16 vCPUs (AMD EPYC).", "r²SCAN+rVV10 force constants by finite differences in the DFT code (2 atoms): 23 s on 8 vCPUs (AMD EPYC).", "single points of a molecule or a capped cluster in HSE06-D3(BJ), ωB97M-V, r²SCAN+rVV10, in a triple-zeta basis, in the DFT code, 5 runs (2 to 27 atoms): 3 to 33 s each on 8 vCPUs (AMD EPYC).", "CCSD(T) of a molecule or a capped cluster in a triple-zeta basis, with MP2 in a quadruple-zeta one, in the DFT code, 4 runs (25 to 27 atoms): 102 to 344 s each on 32 vCPUs (AMD EPYC, Intel Xeon).", "CCSD(T) of a molecule or a capped cluster in a triple-zeta basis, with MP2 in a quadruple-zeta one, in the DFT code (2 atoms): 3 s on 8 vCPUs (AMD EPYC)."]}